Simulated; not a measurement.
{"step": "SiCl3N(C(CH3)(NCH(CH3)2))(CH(CH3)2)* → SiCl2N(C(CH3)(NCH(CH3)2))(CH(CH3)2)* + Cl*", "face": "CoSi₂(110)", "about": "Part of a network of reactions for the thermal atomic layer deposition of CoSi2 on itself. The slab was cut from the crystal at rev-vdW-DF2's lattice (a = 5.349 Å), and is 7.6 Å thick, with its lowest 60% of atoms held and Co and Si outermost. In rev-vdW-DF2 its surface energy is 16% above that of the lowest face that was tried, (111), at chemical potentials midway between those of the film's equilibria with its two neighbouring solids. In rev-vdW-DF2's tests of this slab with Cl, CO and an adatom, a finer k-mesh than the energies' moved an energy of adsorption by up to 0.03 eV (1.8%), a wider cell (where the site was the same) by 0.02 eV (1.3%), and more held layers by 0.03 eV (1.8%), where the percentages are of those energies' mean size.", "method": "Plane-wave PAW DFT in our DFT code. rev-vdW-DF2 made the structures and vibrations, from starts that learned potentials proposed, and r²SCAN+rVV10, optB88-vdW and RPBE are single points on those structures. optB88-vdW is close kin to rev-vdW-DF2, so their agreement shows little, and RPBE has no dispersion, so it binds large fragments too weakly. A star marks what is adsorbed. Each fragment is alone in its cell on a clean face, where a film that grows is crowded and rough. Energies are electronic, with no zero-point energy unless they say so. The slab is Co40Si80, with its lowest 72 atoms held, in a cell of 1.62 nm² by 27.5 Å, with a dipole correction. Its k-mesh is 2×2 shifted for structures and 2×2 shifted for energies, which are extrapolated from a Gaussian smearing of 0.2 eV. Each energy had a search for lower electronic states. rev-vdW-DF2's also tested for a magnet, and the other methods have spin only where it found one. Wavenumbers are with the slab held still, so by the reduced mass the stretch of a bond to one of its atoms is too low, by up to about half where that atom is much the lighter. Reactants and products are each at their lowest found, and apart, from runs that aren't among those timed here. For a metal complex that any cycle doses, a whole silane, H2, O2, O3 and N2O, that is only among the forms in which it lands from the gas. Free molecules and solids were relaxed in rev-vdW-DF2 too, in cells and meshes of their own, and each method has one cutoff for them and the slab. Atoms count as bonded within 1.22 times the sum of their covalent radii plus 0.1 Å, and hollows of different stacking aren't told apart.", "search": "The learned potential PET-MAD began 18 scans and 40 guesses with the bonds half made, and refined the lowest, which it also tried at 24 other places. Another learned potential climbed from 32 copies of the lowest tops. DFT tried 3 of the lowest paths, and a lower one may exist. Moves between sites and conformers are taken to be faster than the step. One calculator jumped between all these structures, which is the likely cause of any warning on its trajectory's energy.", "known_errors": ["Against 15 barriers of small molecules on Ru, Rh, Ir and NiAl, derived from measurements (three are those of functionals that match molecular beams, one of them RPBE), the mean absolute error was 0.41 eV (46% of the mean size) in rev-vdW-DF2, 0.50 (55%) in r²SCAN+rVV10, 0.35 (39%) in optB88-vdW and 0.16 (18%) in RPBE. On average rev-vdW-DF2 put the 7 from the gas 0.56 eV (77%) too low, the 5 splittings on the surface 0.29 eV (31%) too low and the 3 recombinations 0.28 eV (22%) too high. In rev-vdW-DF2, 29 differences between them of over 0.2 eV (0.87 on average) were 58% off, and 86% had the right sign. So rev-vdW-DF2 missed our pass mark (0.2 eV and 25%, with differences under 50% off and 85% right in sign). RPBE met it. Trends between faces are barely tested. No measured case had a halogen, a precursor or a large ligand, or was on Mo or a silicide.", "A random 162 steps were searched again on PET-MAD alone, about three times as hard and from another seed. In rev-vdW-DF2 its top was over 0.1 eV lower (about 14% of a typical barrier) in 24, and that much higher in 11. Only 10 of the lower ones were converged saddles that lead to the products, and those were at most 0.5 eV lower.", "As a test of the program alone, VASP made r²SCAN+rVV10 single points on the same structures for 1099 steps of smaller fragments without spin. Its barriers differed from our DFT code's by a mean 0.004 eV (0.6% of their mean size), and by at most 0.03."], "outcome": "The top is a saddle that was converged on DFT's forces, with a negative curvature along its mode. DFT relaxations from its two sides gave the structures before and after it. Those could stop at 0.05 eV/Å, so either may be a shelf and no true minimum.", "in_rev-vdW-DF2": {"apart": {"SiCl3N(C(CH3)(NCH(CH3)2))(CH(CH3)2)*": "no bond to the slab", "SiCl2N(C(CH3)(NCH(CH3)2))(CH(CH3)2)*": "N to 1 Co and 1 Si; Si to 1 Co", "Cl*": "Cl to 1 Co and 1 Si"}, "along_the_path": {"before": {"eV_against_the_top_on_the_structures_mesh": -0.64, "parting_Si28–Cl30_Å": 2.05, "bonded": "no bond to the slab"}, "top": {"eV_against_the_top_on_the_structures_mesh": 0.0, "parting_Si28–Cl30_Å": 2.31, "bonded": "Si to 1 Si; Cl to 1 Co (×2)"}, "after": {"eV_against_the_top_on_the_structures_mesh": -0.97, "parting_Si28–Cl30_Å": 4.51, "bonded": "Si to 1 Si; Cl to 1 Co; Cl to 1 Co and 1 Si"}}, "at_the_top": {"bonds_to_the_slab_Å": {"Si28–Si(s)": [2.78], "Cl29–Co(s)": [2.35], "Cl30–Co(s)": [2.3]}, "own_bonds_Å": {"C1–C5": 1.51, "C5–N6": 1.29, "N6–C7": 1.46, "C7–C9": 1.53, "C7–C13": 1.53, "C5–N17": 1.4, "N17–C18": 1.5, "C18–C20": 1.53, "C18–C24": 1.53, "N17–Si28": 1.76, "Si28–Cl29": 2.2, "Si28–Cl30": 2.31, "Si28–Cl31": 2.14}, "bader_charge_e": -0.39, "bader_charges_e": {"C1": -0.02, "C5": 1.03, "N6": -1.11, "C7": 0.37, "C9": 0.02, "C13": 0.03, "N17": -1.44, "C18": 0.33, "C20": 0.02, "C24": 0.03, "Si28": 2.32, "Cl29": -0.65, "Cl30": -0.59, "Cl31": -0.72}, "work_function_eV": {"clean": 5.1, "with_it": 5.07}, "d_band_centre_of_the_bonded_atoms_when_clean_eV": -1.15, "largest_move_of_a_slab_atom_Å": 0.21, "wavenumbers_cm-1": "1i 29 53 57 61 73 80 88 97 103 106 129 142 149 156 169 195 201 217 218 225 235 247 249 257 290 316 339 385 393 407 418 442 465 491 508 554 682 793 836 883 897 902 920 925 926 980 989 1031 1097 1104 1119 1130 1150 1167 1244 1267 1292 1310 1332 1339 1344 1352 1362 1398 1409 1416 1418 1422 1431 1435 1439 1444 1453 1460 1590 2773 2929 2929 2931 2945 2949 2956 2983 2990 2994 3003 3011 3017 3019 3022 3036 3051", "structure_Å": "C1 0.00 0.00 3.08; H2 -0.43 0.95 2.75; H3 0.58 0.18 4.01; H4 0.71 -0.33 2.31; C5 -1.06 -1.04 3.35; N6 -2.31 -0.82 3.55; C7 -2.86 0.53 3.59; H8 -2.48 1.13 2.72; C9 -4.38 0.43 3.47; H10 -4.67 -0.14 2.57; H11 -4.84 1.43 3.41; H12 -4.79 -0.10 4.34; C13 -2.48 1.26 4.88; H14 -2.83 0.69 5.75; H15 -2.95 2.25 4.91; H16 -1.39 1.39 4.98; N17 -0.57 -2.34 3.49; C18 -1.35 -3.35 4.29; H19 -0.65 -4.19 4.44; C20 -2.56 -3.90 3.53; H21 -3.02 -4.71 4.12; H22 -2.24 -4.33 2.57; H23 -3.30 -3.12 3.35; C24 -1.70 -2.84 5.69; H25 -2.49 -2.08 5.65; H26 -2.05 -3.68 6.30; H27 -0.81 -2.41 6.18; Si28 1.00 -2.89 2.93; Cl29 0.98 -5.02 2.43; Cl30 3.01 -1.89 2.39; Cl31 1.88 -3.26 4.85; Si(s) 0.85 -2.64 0.16; Co(s) 0.93 -5.04 0.09; Co(s) 3.12 -1.89 0.10"}}, "notes": ["SiCl3N(C(CH3)(NCH(CH3)2))(CH(CH3)2)* is taken as it lands from the gas, with no full bond from its Si to the slab. A form with one may be much lower, and may be the one in which it lands on another face.", "Whatever has over nine atoms other than H is in a wider cell than the rest. Each energy is taken against its own cell's clean slab.", "In RPBE the reactant lies above the free molecule at this structure, so that method's rates here mean little."], "run_times": ["a search for a fragment's poses with the learned potential PET-MAD (151 atoms): 2,411 s on 16 vCPUs (AMD EPYC).", "a search for a step's saddles with the learned potential PET-MAD (151 atoms): 2,499 s on 16 vCPUs (AMD EPYC).", "rev-vdW-DF2 search for a saddle and its ends in our DFT code, with the learned potential PET-MAD choosing the steps, 3 runs (151 atoms): 1,115 to 13,282 s each on 16 vCPUs (AMD EPYC, Intel Xeon).", "rev-vdW-DF2 relaxation of a slab in our DFT code (120 atoms): 55 s on 16 vCPUs (AMD EPYC).", "rev-vdW-DF2 single point on a slab in our DFT code, with a search for lower electronic states, 3 runs (120 to 151 atoms): 70 to 639 s each on 16 vCPUs (AMD EPYC, Intel Xeon).", "r²SCAN+rVV10 single point on a slab in our DFT code, with a search for lower electronic states, 2 runs (120 to 151 atoms): 185 to 239 s each on 16 vCPUs (AMD EPYC).", "optB88-vdW single point on a slab in our DFT code, with a search for lower electronic states, 2 runs (120 to 151 atoms): 33 to 86 s each on 16 vCPUs (AMD EPYC).", "RPBE single point on a slab in our DFT code, with a search for lower electronic states, 2 runs (120 to 151 atoms): 41 to 49 s each on 16 vCPUs (AMD EPYC).", "searches for saddles and their ends with a learned potential, and not DFT (151 atoms): 34 s on one shared H100.", "rev-vdW-DF2 relaxation of a held top in our DFT code, with the learned potential PET-MAD choosing the steps (151 atoms): 220 s on 16 vCPUs (Intel Xeon).", "rev-vdW-DF2 force constants of an adsorbate by finite differences in our DFT code, 6 runs (151 atoms): 807 to 2,856 s each on 16 vCPUs (AMD EPYC, Intel Xeon)."]}